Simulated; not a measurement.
{"formula": "Li4MnO4", "space_group": "P-1", "property": "band gap", "method": {"name": "HSE06, without phonons or spin–orbit coupling", "program": "dft", "known_error": "In our tests on 44 magnetic insulators of 3d metals, HSE06 missed the measured gap, mostly an edge of absorption, by 0.7 eV on average, and was usually too wide."}, "notes": ["The remaining notes are on the crystal's structure and ground state.", "r²SCAN+U can choose the wrong magnetic order, or give one to a crystal that really has none."], "caution": "The crystal's structure or ground state is in some doubt; see the notes after the results.", "structure": {"cell": {"a": 4.878, "b": 5.112, "c": 7.586, "alpha": 81.67, "beta": 73.75, "gamma": 63.5}, "sites": [["Li", "2i", 0.2577, -0.0304, 0.4339], ["Li", "2i", 0.2466, 0.2754, 0.0409], ["Li", "2i", 0.4142, 0.5874, 0.2016], ["Li", "2i", 0.2348, 0.4765, 0.5386], ["Mn", "2i", 0.1663, 0.9965, 0.8024], ["O", "2i", -0.0015, 1.2492, 0.625], ["O", "2i", 0.1479, 0.7175, 1.0055], ["O", "2i", 0.6302, 0.2931, 0.3611], ["O", "2i", 0.5057, -0.0603, 0.1877]], "relaxed_in": "r²SCAN+U (U = 1.7 eV on Mn)", "starting_structure": "a guess, made by putting other elements into a known structure and scaling its cell"}, "values": {"band_gap_eV": 2.4, "gap_type": "direct", "valence_top_at": "Γ", "conduction_bottom_at": "Γ", "least_direct_gap_eV": 2.4, "sizes_of_the_largest_moments_within_atomic_spheres_μB": {"Mn": 2.51}}, "ground_state": {"method": "r²SCAN+U", "program": "dft", "energy_above_hull_meV_per_atom": 116, "band_gap_eV": 1.17, "magnetic_order": "ferromagnetic", "kind_of_order_is_decided_in_this_method": false}, "notes_on_the_results": {"notes": ["Both edges belong to the majority spin.", "The remaining notes are on the crystal's structure and ground state.", "The crystal's relaxation moved far from the starting structure.", "The magnetic order is undecided, since the lowest states are too close to rank with confidence.", "The gap depends on the order: in r²SCAN+U and on the same k-points, another state, with opposed spins and no net moment, has a gap that is 0.16 eV wider."]}, "run_times": {"this_property": ["HSE06 single point with band energies (18 atoms, 60 k-points, bands at 7 k-points, spin-polarised): 51 s on 16 vCPUs (Intel Xeon)."]}}